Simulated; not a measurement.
{"formula": "K6Au2ICl3", "space_group": "C2/m", "property": "orbital make-up of the electronic states", "method": {"name": "r²SCAN+rVV10, with Löwdin's projections of the states", "program": "our DFT code", "known_error": "In our tests on 61 crystals, our DFT code and VASP agreed within 0.05 eV on a centre and 1 point on a share nine times in ten, but another choice of orbitals often changes a share by 10 to 60% of itself, and typically moves a centre by 0.1 eV, or by 0.3 for an early metal's d and 0.7 for a metal's p."}, "notes": ["Our DFT code projects the states on free atoms' orbitals, made orthogonal by Löwdin's method, and our own script averages over energy, so counts and shares are approximate.", "A shell's centre is the mean energy of the middle 80% of its filled states, over all its element's atoms, and its marks are the means around their 10% and 90% points. Its count includes its share of the bonds, so a formally empty shell has one too.", "Energies are from the valence-band top, and states are counted down to −12 eV, or −17 for K 3p, I 5p and Cl 3p. A shell may have gaps between its marks, so its centre is a mean and needn't be a level. Weight in a distant band can pull a mark far out, and the centre too.", "The shares of the highest filled and the lowest empty state are means over any states that are degenerate with them. Those within 0.3 eV can differ, since a flatter band nearby can outweigh that state.", "These states are calculated without spin–orbit coupling, which would split Au 5d and I 5p.", "The remaining notes are on the crystal's structure and ground state.", "In our tests on compounds of Rh, Ir, Pd, Pt or Au with oxygen or a halogen, the gap in r²SCAN+rVV10 was typically 30 to 50% narrower than HSE06's, which may itself be too wide."], "caution": "Some of these results are doubtful; see the notes after them.", "values": {"filled_shells": {"K 3p": {"electrons_per_atom": 6.0, "centre_eV": -12.68, "lower_mark_eV": -12.8, "upper_mark_eV": -12.6}, "Au 5d": {"electrons_per_atom": 9.9, "centre_eV": -1.2, "lower_mark_eV": -1.3, "upper_mark_eV": -1.1}, "I 5p": {"electrons_per_atom": 5.7, "centre_eV": -1.21, "lower_mark_eV": -1.7, "upper_mark_eV": -0.7}, "Cl 3p": {"electrons_per_atom": 5.8, "centre_eV": -2.28, "lower_mark_eV": -2.6, "upper_mark_eV": -2.0}}, "shares_within_0.3_eV_of_the_valence_band_top_percent": {"I 5p": 7, "Au 5d": 6, "Cl 3p": 1, "the rest": 86}, "shares_within_0.3_eV_of_the_conduction_band_bottom_percent": {"Cl 3p": 2, "I 5p": 1, "the rest": 97}, "shares_of_the_highest_filled_state_percent": {"Au 5d": 5, "I 5p": 3, "the rest": 91}, "shares_of_the_lowest_empty_state_percent": {"I 5p": 2, "the rest": 97}}, "structure": {"cell": {"a": 20.103, "b": 4.547, "c": 9.241, "beta": 104.91}, "sites": [["K", "4i", 0.1629, 0, 0.5952], ["K", "4i", 0.1745, 0, 0.0798], ["K", "4i", 0.4973, 0, 0.2704], ["Au", "4i", 0.3311, 0, 0.6599], ["I", "2a", 0, 0, 0], ["Cl", "2c", 0, 0, 0.5], ["Cl", "4i", 0.3345, 0, 0.1656]], "relaxed_in": "r²SCAN+rVV10", "starting_structure": "a calculated one from the Alexandria database"}, "ground_state": {"method": "r²SCAN+rVV10", "program": "our DFT code", "energy_above_hull_meV_per_atom": 59, "magnetic_order": "none"}, "notes_on_the_results": {"notes": ["The highest energy at which K 3p holds most of the states is −12.49 eV, and the next band begins 1.25 eV above that.", "The rest of the states lies in shells that aren't named, such as most elements' outer s, or in no orbital, as between the atoms. At the valence-band top and conduction-band bottom it is so large that the named shells are a poor description. Most metals' empty p shells aren't projected on, so their neighbours' counts and shares take in part of that weight."]}, "run_times": {"this_property": ["Our DFT code, r²SCAN+rVV10 single point with density of states (12 atoms, 108 k-points, 1,183-point k-mesh for the density of states): 2.0 min on 16 vCPUs (Intel Xeon)."]}}